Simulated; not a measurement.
{"series": "AlN with 4 Zn on cation sites and 4 X on cation sites, in a cell of 48 formula units, as a film at 0% strain", "what_changes": "the element X", "about": "These values are gathered from the members' own records, and the series may have further members that aren't given here. A pair of members is compared in the methods that have both. The methods disagree on it if two put it in opposite orders, each by more than any stated margin, and it's otherwise too close to tell if one is within that margin. Signs are counted likewise. A percentage is null where the mean size is within the margin. Agreement between methods doesn't show that they're right.", "quantities": [{"quantity": "the wurtzite phase's gap, in eV", "methods_and_checks": ["DFT, from structures that the learned potential PET-MAD proposed. Each semilocal functional has its own relaxations, and any other method is a single point on those of r²SCAN+rVV10. A film is a bulk cell, strained from its own composition's stress-free wurtzite phase. The gap counts a defect's level. The nearest checks against measurements follow. The HSE06 gap, against AlScN, AlBN, AlYN and ZnMgO films: 12% off on 13 values (mark 10%); the changes are 39% off; 7 of 8 go the right way. This missed our marks."], "members": [{"member": "Ti", "r²SCAN+rVV10": 2.02, "r²SCAN": 2.02, "PBEsol": 1.76, "LDA": 1.74, "HSE06": 2.98}, {"member": "Zr", "r²SCAN+rVV10": 2.7, "r²SCAN": 2.72, "PBEsol": 2.34, "LDA": 2.32, "HSE06": 3.53}, {"member": "Hf", "r²SCAN+rVV10": 2.91, "r²SCAN": 2.94, "PBEsol": 2.51, "LDA": 2.49, "HSE06": 3.74}, {"member": "Si", "r²SCAN+rVV10": 3.85, "r²SCAN": 3.86, "PBEsol": 3.2, "LDA": 3.44, "HSE06": 4.69}], "agreement": {"margin": 0.03, "all methods": {"on_each_member's_sign": {"agree": 4, "disagree": 0}, "on_each_pair's_order": {"agree": 6, "disagree": 0}}, "r²SCAN against r²SCAN+rVV10": {"on_each_member's_sign": {"agree": 4, "disagree": 0}, "on_each_pair's_order": {"agree": 6, "disagree": 0}, "mean_difference": 0.015, "mean_absolute_difference_as_percent_of_the_mean_size": 0.5, "mean_absolute_difference_in_changes_between_members_as_percent_of_their_mean_size": 1.8}, "PBEsol against r²SCAN+rVV10": {"on_each_member's_sign": {"agree": 4, "disagree": 0}, "on_each_pair's_order": {"agree": 6, "disagree": 0}, "mean_difference": -0.418, "mean_absolute_difference_as_percent_of_the_mean_size": 14.5, "mean_absolute_difference_in_changes_between_members_as_percent_of_their_mean_size": 21.2}, "LDA against r²SCAN+rVV10": {"on_each_member's_sign": {"agree": 4, "disagree": 0}, "on_each_pair's_order": {"agree": 6, "disagree": 0}, "mean_difference": -0.373, "mean_absolute_difference_as_percent_of_the_mean_size": 13.0, "mean_absolute_difference_in_changes_between_members_as_percent_of_their_mean_size": 7.9}, "HSE06 against r²SCAN+rVV10": {"on_each_member's_sign": {"agree": 4, "disagree": 0}, "on_each_pair's_order": {"agree": 6, "disagree": 0}, "mean_difference": 0.865, "mean_absolute_difference_as_percent_of_the_mean_size": 30.1, "mean_absolute_difference_in_changes_between_members_as_percent_of_their_mean_size": 7.0}}}, {"quantity": "the barrier to uniform reversal by the layered hexagonal structure, in meV per formula unit", "methods_and_checks": ["DFT, from structures that the learned potential PET-MAD proposed. Each semilocal functional has its own relaxations, and any other method is a single point on those of r²SCAN+rVV10. A film is a bulk cell, strained from its own composition's stress-free wurtzite phase. A barrier is its top over the starting state, so it leaves out the larger climb from any lower structure on the way. Barriers have no measured values. The nearest checks against measurements follow, for r²SCAN+rVV10. The steepest slope of a uniform reversal's energy against its polarisation, in stress-free cells, against alloy films' coercive fields: 4.0 times as large on 9 values (mark 50%). This missed our marks. In clamped AlScN it's 6 times. Films switch by nuclei and moving walls. That slope's relative changes, against those of coercive fields: the changes are 39% off; 12 of 14 go the right way. This met our marks."], "members": [{"member": "Ti", "r²SCAN+rVV10": 355.5, "r²SCAN": 361.5, "PBEsol": 318.5, "LDA": 323.9, "HSE06": 354.0}, {"member": "Zr", "r²SCAN+rVV10": 358.0, "r²SCAN": 362.3, "PBEsol": 321.6, "LDA": 329.1, "HSE06": 353.6}, {"member": "Hf", "r²SCAN+rVV10": 358.6, "r²SCAN": 363.1, "PBEsol": 323.3, "LDA": 330.8, "HSE06": 358.6}, {"member": "Si", "r²SCAN+rVV10": 456.0, "r²SCAN": 460.1, "PBEsol": 415.5, "LDA": 424.8, "HSE06": 454.4}], "agreement": {"margin": 2.0, "all methods": {"on_each_member's_sign": {"agree": 4, "disagree": 0}, "on_each_pair's_order": {"agree": 3, "disagree": 0, "too_close_to_tell": 3}}, "r²SCAN against r²SCAN+rVV10": {"on_each_member's_sign": {"agree": 4, "disagree": 0}, "on_each_pair's_order": {"agree": 3, "disagree": 0, "too_close_to_tell": 3}, "mean_difference": 4.73, "mean_absolute_difference_as_percent_of_the_mean_size": 1.2, "mean_absolute_difference_in_changes_between_members_as_percent_of_their_mean_size": 2.0}, "PBEsol against r²SCAN+rVV10": {"on_each_member's_sign": {"agree": 4, "disagree": 0}, "on_each_pair's_order": {"agree": 5, "disagree": 0, "too_close_to_tell": 1}, "mean_difference": -37.3, "mean_absolute_difference_as_percent_of_the_mean_size": 9.8, "mean_absolute_difference_in_changes_between_members_as_percent_of_their_mean_size": 5.4}, "LDA against r²SCAN+rVV10": {"on_each_member's_sign": {"agree": 4, "disagree": 0}, "on_each_pair's_order": {"agree": 5, "disagree": 0, "too_close_to_tell": 1}, "mean_difference": -29.9, "mean_absolute_difference_as_percent_of_the_mean_size": 7.8, "mean_absolute_difference_in_changes_between_members_as_percent_of_their_mean_size": 4.5}, "HSE06 against r²SCAN+rVV10": {"on_each_member's_sign": {"agree": 4, "disagree": 0}, "on_each_pair's_order": {"agree": 4, "disagree": 0, "too_close_to_tell": 2}, "mean_difference": -1.88, "mean_absolute_difference_as_percent_of_the_mean_size": 0.5, "mean_absolute_difference_in_changes_between_members_as_percent_of_their_mean_size": 4.4}}}, {"quantity": "the barrier on the lowest free path found, in meV per formula unit", "methods_and_checks": ["DFT, from structures that the learned potential PET-MAD proposed. Each semilocal functional has its own relaxations, and any other method is a single point on those of r²SCAN+rVV10. A film is a bulk cell, strained from its own composition's stress-free wurtzite phase. A barrier is its top over the starting state, so it leaves out the larger climb from any lower structure on the way. On a free path the rows of atoms needn't reverse in step, so its barrier depends on the cell's size. The main method is r²SCAN+rVV10. The other methods have only the saddle that is highest in the main one. Barriers have no measured values. The nearest checks against measurements follow, for r²SCAN+rVV10. The steepest slope of a uniform reversal's energy against its polarisation, in stress-free cells, against alloy films' coercive fields: 4.0 times as large on 9 values (mark 50%). This missed our marks. In clamped AlScN it's 6 times. Films switch by nuclei and moving walls. That slope's relative changes, against those of coercive fields: the changes are 39% off; 12 of 14 go the right way. This met our marks."], "members": [{"member": "Ti", "r²SCAN+rVV10": 81.8, "r²SCAN": 78.2, "PBEsol": 79.2, "LDA": 82.7, "HSE06": 78.0}, {"member": "Zr", "r²SCAN+rVV10": 87.2, "r²SCAN": 83.5, "PBEsol": 85.7, "LDA": 88.8, "HSE06": 84.2}, {"member": "Hf", "r²SCAN+rVV10": 83.1, "r²SCAN": 80.0, "PBEsol": 80.8, "LDA": 83.9, "HSE06": 80.1}, {"member": "Si", "r²SCAN+rVV10": 90.7, "r²SCAN": 87.0, "PBEsol": 87.4, "LDA": 91.2, "HSE06": 87.3}], "agreement": {"margin": 2.0, "all methods": {"on_each_member's_sign": {"agree": 4, "disagree": 0}, "on_each_pair's_order": {"agree": 4, "disagree": 0, "too_close_to_tell": 2}}, "r²SCAN against r²SCAN+rVV10": {"on_each_member's_sign": {"agree": 4, "disagree": 0}, "on_each_pair's_order": {"agree": 5, "disagree": 0, "too_close_to_tell": 1}, "mean_difference": -3.52, "mean_absolute_difference_as_percent_of_the_mean_size": 4.1, "mean_absolute_difference_in_changes_between_members_as_percent_of_their_mean_size": 6.2}, "PBEsol against r²SCAN+rVV10": {"on_each_member's_sign": {"agree": 4, "disagree": 0}, "on_each_pair's_order": {"agree": 4, "disagree": 0, "too_close_to_tell": 2}, "mean_difference": -2.42, "mean_absolute_difference_as_percent_of_the_mean_size": 2.8, "mean_absolute_difference_in_changes_between_members_as_percent_of_their_mean_size": 18.5}, "LDA against r²SCAN+rVV10": {"on_each_member's_sign": {"agree": 4, "disagree": 0}, "on_each_pair's_order": {"agree": 5, "disagree": 0, "too_close_to_tell": 1}, "mean_difference": 0.95, "mean_absolute_difference_as_percent_of_the_mean_size": 1.1, "mean_absolute_difference_in_changes_between_members_as_percent_of_their_mean_size": 11.0}, "HSE06 against r²SCAN+rVV10": {"on_each_member's_sign": {"agree": 4, "disagree": 0}, "on_each_pair's_order": {"agree": 5, "disagree": 0, "too_close_to_tell": 1}, "mean_difference": -3.3, "mean_absolute_difference_as_percent_of_the_mean_size": 3.9, "mean_absolute_difference_in_changes_between_members_as_percent_of_their_mean_size": 9.1}}}, {"quantity": "the polarisation that reverses by the layered hexagonal structure, in μC/cm²", "methods_and_checks": ["DFT, from structures that the learned potential PET-MAD proposed. Each semilocal functional has its own relaxations, and any other method is a single point on those of r²SCAN+rVV10. A film is a bulk cell, strained from its own composition's stress-free wurtzite phase. The nearest checks against measurements follow, for r²SCAN+rVV10. The polarisation, against the remanent one of AlScN, AlBN, AlYN, AlGdN, GaScN and ZnMgO films: 7% off on 15 values (mark 10%); the changes are 37% off; 6 of 6 go the right way. This met our marks."], "members": [{"member": "Ti", "r²SCAN+rVV10": 130.6, "r²SCAN": 130.4, "PBEsol": 129.5, "LDA": 131.5}, {"member": "Zr", "r²SCAN+rVV10": 125.2, "r²SCAN": 125.0, "PBEsol": 124.0, "LDA": 125.8}, {"member": "Hf", "r²SCAN+rVV10": 125.7, "r²SCAN": 125.5, "PBEsol": 124.5, "LDA": 126.5}, {"member": "Si", "r²SCAN+rVV10": 136.5, "r²SCAN": 136.2, "PBEsol": 135.5, "LDA": 137.7}], "agreement": {"margin": 0.3, "all methods": {"on_each_member's_sign": {"agree": 4, "disagree": 0}, "on_each_pair's_order": {"agree": 6, "disagree": 0}}, "r²SCAN against r²SCAN+rVV10": {"on_each_member's_sign": {"agree": 4, "disagree": 0}, "on_each_pair's_order": {"agree": 6, "disagree": 0}, "mean_difference": -0.225, "mean_absolute_difference_as_percent_of_the_mean_size": 0.2, "mean_absolute_difference_in_changes_between_members_as_percent_of_their_mean_size": 0.8}, "PBEsol against r²SCAN+rVV10": {"on_each_member's_sign": {"agree": 4, "disagree": 0}, "on_each_pair's_order": {"agree": 6, "disagree": 0}, "mean_difference": -1.12, "mean_absolute_difference_as_percent_of_the_mean_size": 0.9, "mean_absolute_difference_in_changes_between_members_as_percent_of_their_mean_size": 1.8}, "LDA against r²SCAN+rVV10": {"on_each_member's_sign": {"agree": 4, "disagree": 0}, "on_each_pair's_order": {"agree": 6, "disagree": 0}, "mean_difference": 0.875, "mean_absolute_difference_as_percent_of_the_mean_size": 0.7, "mean_absolute_difference_in_changes_between_members_as_percent_of_their_mean_size": 4.9}}}]}